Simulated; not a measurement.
{"formula": "Mg5Al", "space_group": "P-62m", "property": "plasma frequency and Fermi velocity", "method": {"name": "r²SCAN", "program": "The DFT code and BoltzTraP2 26.3.1", "known_error": "In our tests on 28 metals, its plasma frequencies missed the measured ones by 13% in the median and were mostly too high, most of all in the magnets Fe and FeSn, at 1.7 and 2.6 times the measured."}, "notes": ["BoltzTraP2 interpolated the bands from 854 irreducible k-points. The sums over the Fermi surface are at 300 K, without spin–orbit coupling. The plasma frequency is Drude's, unscreened. All electrons are taken to have one mean free path λ, which isn't calculated. Correlations that make electrons heavier are left out."], "values": {"plasma_frequency_eV": 7.31, "rms_fermi_velocity_1e5_m_per_s": 9.74, "resistivity_times_mean_free_path_1e-16_ohm_m2": 9.71, "lowest_plasma_frequency_eV": 7.31, "highest_plasma_frequency_eV": 7.32, "resistivity_times_mean_free_path_along_best_axis_1e-16_ohm_m2": 9.19, "resistivity_times_mean_free_path_along_worst_axis_1e-16_ohm_m2": 9.98}, "structure": {"cell": {"a": 5.407, "c": 5.039}, "sites": [["Mg", "2c", "1/3", "2/3", 0], ["Mg", "3g", 0.3243, 0, 0.5], ["Al", "1a", 0, 0, 0]], "relaxed_in": "r²SCAN", "starting_structure": "a calculated one, made by putting other elements into a structure from the Materials Project or the Crystallography Open Database and relaxing it with the learned potential PET-OMat"}, "ground_state": {"method": "r²SCAN", "program": "dft", "energy_above_hull_meV_per_atom": 28, "magnetic_order": "none"}, "notes_on_the_results": {"notes": ["The plasma frequency is 7.31 eV in the ab plane and 7.32 along c, with a root mean square of 7.31. On their own k-mesh, these sums have 0.46 states per eV and atom at the Fermi level.", "The resistivity times λ is 9.98 × 10⁻¹⁶ Ω m² in the ab plane and 9.19 along c, with a harmonic mean of 9.71."]}, "run_times": {"this_property": ["r²SCAN single point with band energies, 2 runs (6 atoms, 8×8×8 k-mesh): 10 s (bands at 60 k-points) and 15 s (bands at 133 k-points) on 4 vCPUs (AMD EPYC).", "r²SCAN single point with band energies, 5 runs (6 atoms, 8×8×8 k-mesh): from 7 s (bands at 330 k-points) to 11 s (bands at 854 k-points) on 16 vCPUs (AMD EPYC), summing to 45 s.", "BoltzTraP2, band interpolation and Boltzmann transport, 4 runs (6 atoms): from 14 s (5 bands, 60 irreducible k-points) to 26 s (7 bands, 854 irreducible k-points) on 4 vCPUs (AMD EPYC), summing to 76 s.", "Together these used 19 vCPU-minutes."]}}